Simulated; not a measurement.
{"formula": "Cs6Cr2O7", "space_group": "P2_1/c", "property": "dielectric response", "method": {"name": "r²SCAN+U (U = 1 eV on Cr) finite displacements for the vibrations and the Born charges, by forces and Berry phases, and HSE06 perturbation theory for the electronic permittivity, at 0 K, in its magnetic order", "program": "dft", "known_error": "In our tests of this method on magnetic insulators in which HSE06 gave a value, most of them with a U, the electronic permittivity was typically 5% from the measured one (12 crystals, whose mean errors reached 10%), and the static one typically 7% (15, many measured at room temperature, whose mean errors reached 21%)."}, "notes": ["Perturbation theory here doesn't take r²SCAN with spin, so the electronic permittivity is HSE06's, on the same structure.", "The indices and the reflectance, at normal incidence, hold well below the gap and above the vibrations, and the polarisability is by Clausius and Mossotti's relation. A single permittivity is a mean over directions, and the single index and the reflectance follow from the mean electronic permittivity. The principal indices are listed lowest first, and the birefringence is their spread.", "Tensors have x along a and y in the plane of a and b, and a Born tensor is that of the atom at its site's listed position, with a row for each direction of the field. An element's sites are numbered in the structure's order.", "The listed frequencies are harmonic, at Γ and transverse, with each degenerate set given once. Stability away from Γ wasn't calculated.", "The remaining notes are on the crystal's structure and ground state.", "In our tests on oxides, the gap in r²SCAN with a U missed measured ones by 0.5 eV on average, and was about as often too wide as too narrow.", "r²SCAN+U can choose the wrong magnetic order, or give one to a crystal that really has none."], "values": {"static_permittivity": 11.2, "electronic_permittivity": 3.15, "ionic_permittivity": 8.08, "refractive_index": 1.78, "principal_refractive_indices": [1.77, 1.776, 1.78], "birefringence": 0.01, "reflectance_below_the_gap": 0.078, "electronic_polarisability_Å3_per_formula_unit": 35.0, "static_permittivity_tensor": [[10.3, 0, -1.8], [0, 10.2, 0], [-1.8, 0, 13.2]], "electronic_permittivity_tensor": [[3.15, 0, 0.02], [0, 3.15, 0], [0.02, 0, 3.16]], "born_charges_e": [{"site": "Cs1", "mean": 1.36, "tensor": [[1.46, -0.17, -0.15], [-0.23, 1.31, 0.19], [-0.24, 0.24, 1.31]]}, {"site": "Cs2", "mean": 1.43, "tensor": [[1.25, -0.12, 0.07], [-0.14, 1.64, 0.06], [0.09, -0.05, 1.4]]}, {"site": "Cs3", "mean": 1.33, "tensor": [[1.47, 0.21, 0.08], [0.18, 1.32, 0.12], [0.15, 0.1, 1.21]]}, {"site": "Cr", "mean": 3.32, "tensor": [[3.26, 0.02, 0.05], [0.05, 3.24, 0.06], [0, 0.01, 3.47]]}, {"site": "O1", "mean": -2.18, "tensor": [[-1.22, 0.32, -0.44], [0.34, -2.75, 1.35], [-0.46, 1.22, -2.57]]}, {"site": "O2", "mean": -2.14, "tensor": [[-1.94, -0.57, -0.33], [-0.72, -2.8, -0.56], [-0.27, -0.35, -1.67]]}, {"site": "O3", "mean": -2.14, "tensor": [[-1.64, -0.16, 0.57], [-0.12, -1.72, 0.37], [0.7, 0.52, -3.06]]}, {"site": "O4", "mean": -2.08, "tensor": [[-3.25, -0.29, -0.08], [-0.4, -1.61, -0.14], [-0.2, -0.12, -1.37]]}], "infrared_active_frequencies_cm-1": [31, 38, 43, 45, 53, 54, 57, 59, 61, 67, 67, 75, 78, 88, 88, 90, 92, 106, 106, 113, 114, 121, 125, 133, 134, 161, 161, 251, 251, 263, 267, 299, 301, 317, 320, 337, 339, 661, 662, 668, 673, 675, 682, 785, 786], "permittivity_that_each_adds": [0.06, 0.02, 0.0, 0.77, 0.0, 0.05, 0.53, 0.01, 0.66, 0.27, 0.0, 0.21, 0.05, 0.01, 0.02, 0.56, 0.02, 0.9, 0.05, 1.14, 0.07, 0.87, 0.18, 0.09, 0.21, 0.11, 0.09, 0.01, 0.01, 0.01, 0.03, 0.13, 0.17, 0.06, 0.0, 0.03, 0.0, 0.18, 0.21, 0.02, 0.16, 0.07, 0.0, 0.01, 0.01], "other_optical_frequencies_cm-1": [39, 40, 43, 45, 54, 57, 61, 61, 66, 68, 70, 73, 74, 78, 80, 87, 89, 100, 102, 107, 123, 129, 148, 158, 191, 199, 204, 213, 213, 234, 301, 305, 322, 326, 384, 399, 659, 662, 663, 712, 748, 748], "highest_polar_longitudinal_frequency_cm-1": 795}, "structure": {"cell": {"a": 7.238, "b": 9.807, "c": 12.167, "beta": 125.62}, "sites": [["Cs", "4e", 0.0993, 0.215, 0.2204], ["Cs", "4e", 0.2967, 0.5263, 0.0494], ["Cs", "4e", 0.4595, 0.145, 0.0846], ["Cr", "4e", 0.1719, 0.6331, 0.6274], ["O", "2a", 0, 0, 0], ["O", "4e", 0.0012, 0.7189, 0.0687], ["O", "4e", 0.2313, 0.5828, 0.7835], ["O", "4e", 0.4228, 0.6598, 0.6386]], "relaxed_in": "r²SCAN+U (U = 1 eV on Cr)", "starting_structure": "a calculated one from the Materials Project"}, "ground_state": {"method": "r²SCAN+U", "program": "dft", "energy_above_hull_meV_per_atom": 0, "magnetic_order": "antiferromagnetic"}, "notes_on_the_results": {"notes": ["Of the 8.08 that the ions add to the mean permittivity, 1.14 comes from the vibration at 113 cm⁻¹ (kinetic energy 45% O, 32% Cr and 23% Cs), 0.90 from that at 106 cm⁻¹ (47% O, 36% Cs and 18% Cr) and 0.87 from that at 121 cm⁻¹ (56% O, 23% Cr and 21% Cs). The lowest vibration that adds 0.1 or more is at 45 cm⁻¹ (81% Cs and 15% O), and adds 0.77. The polar vibrations' mean frequency, weighted by what each adds and taken over inverse squares, is 82 cm⁻¹. That leaves out those under 45 cm⁻¹, which together add only 0.08.", "The lowest optical vibration's kinetic energy is 96% Cs, and the highest one's 97% O.", "The structure's symmetry forbids piezoelectricity.", "For comparison, the crystal was relaxed again and calculated wholly in PBEsol, with a U of 2.8 eV on Cr. Its volume there is 3.4% smaller. Its gap on the k-mesh is then 1.71 eV. That gives a mean electronic permittivity of 3.71 and a static one of 13.0, with the lowest vibration at 30 cm⁻¹. That relaxation, and any run in PBEsol with phonons or Berry phases, count in this record's times, but not in its values."]}, "run_times": {"this_property": ["r²SCAN+U finite-difference Γ-point phonons with their ground state (30 atoms, 24 k-points, spin-polarised): 75 min on 16 vCPUs (Intel Xeon).", "r²SCAN+U single point with Berry-phase polarisation, 46 runs (30 atoms, 36 k-points, spin-polarised): 48 s to 2.2 min each on 16 vCPUs (Intel Xeon), summing to 66 min.", "HSE06 single point (30 atoms, 8 k-points, spin-polarised): 15 min on 16 vCPUs (AMD EPYC).", "HSE06 DFPT permittivity and Born charges with their ground state (30 atoms, 8 k-points, further k-points of its own for the field's response, spin-polarised): 18 min on 32 vCPUs (Intel Xeon).", "PBEsol+U single point, 2 runs (30 atoms, 16 k-points, spin-polarised): 59 to 72 s each on 4 vCPUs (Intel Xeon).", "PBEsol+U single point (30 atoms, 54 k-points, spin-polarised): 35 s on 16 vCPUs (Intel Xeon).", "PBEsol+U search for the lowest filling of the orbitals (30 atoms, 4 k-points, spin-polarised, light settings): 2.0 min on 4 vCPUs (Intel Xeon).", "PBEsol+U relaxation (30 atoms, 16 k-points, spin-polarised, 5 steps): 21 s on 16 vCPUs (AMD EPYC).", "PBEsol+U single point with band energies, 2 runs (30 atoms, 54 k-points, spin-polarised): 1.9 min (bands at 60 k-points) and 1.9 min (bands at 26 k-points) on 16 vCPUs (Intel Xeon).", "PBEsol+U DFPT Γ-point phonons, permittivity and Born charges with their ground state (30 atoms, 24 k-points, further k-points of its own for the field's response, spin-polarised): 15 min on 16 vCPUs (Intel Xeon).", "Together these used 57 vCPU-hours."]}}